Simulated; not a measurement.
{"material": "amorphous Al₀.₈Y₀.₂O₁.₅ on Ge", "family": "amorphous insulators on silicon, germanium and other cubic channels", "design": {"channel": "Ge", "host": "Al", "guest": "Y", "share": 0.2, "nitrogen": 0}, "what": "one periodic stack of amorphous Al₀.₈Y₀.₂O₁.₅ and Ge(001), with two interfaces", "formula": "Al48Y12Ge88O106", "method": "A stack is periodic, with two abrupt interfaces on Ge(001), and has no native oxide, interlayer, hydrogen or fixed charge. The insulator has just enough extra anions to take the electrons of the faces' cut bonds. The insulator was melted and quenched between the faces by the learned potential PET-MAD, with every mass set to 25 u, under restraints that keep the channel whole, its back bonds free of anions, the anions apart and the film unpolarised. Then r²SCAN relaxed it for up to about eight steps at one k-point, with the channel's inner planes held, and lined up the two sides by the potentials at their atoms. The insulator's edges are medians over 6 cells of the glass alone, which PET-MAD quenched and r²SCAN relaxed. They are from PBE0 with 1/ε∞ of exact exchange, in one snapshot of PET-MAD's zero-point and 300 K vibrations. The channel's edges are HSE06's at r²SCAN's lattice, with the valence edge raised as spin–orbit coupling raises r²SCAN's. The code is our DFT code, but for the channel's lattice and spin–orbit shift and the glass's ε∞, which are VASP's.", "check_against_measurements": {"summary": "This method failed its check, against internal photoemission from one group on 12 channels and photoemission from seven groups on silicon. Between channels, a change in the insulator's conduction edge over the channel's valence edge was 0.68 eV off (root mean square), where 0.5 was allowed and predicting no change gives 0.70. A change of insulator was 0.69 eV off for electrons, against 0.64, and 0.87 for holes, against 0.92. Without silica, both were about twice as far off as predicting no change. Against internal photoemission, the conduction edges of insulators other than silica lay 0.5 eV too low on silicon, on average, and 0.5 eV too high on germanium. Barriers for holes were 0.7 eV too high on average, and Al₂O₃'s and HfO₂'s on silicon 0.9 to 2.3 eV too high. Nine of the alloy channels weren't compared, SiGe among them. The channel's gap, which the barrier for electrons subtracts, is unchecked, as are the density, the permittivity and the bonds.", "properties": {}}, "caveats": ["The potential feels no long-range field, and it sets where the ions near the interface end up, and so the interface's dipole. Melting eight pairs again in r²SCAN moved their mean barriers by up to 0.7 eV, and the standard errors leave that out.", "A stack has a gap if r²SCAN gives it over 0.3 eV at its one k-point. The others are averaged in, and the mean is unsound if they are the majority.", "By our own rule, a cell is partly crystallised if its cations' strongest Bragg peak is over half a perfect crystal's. Glassy ones have 0.15 to 0.4 of it, and some lie between.", "The hybrid's gaps of these glasses can miss those of real films by about 2 eV either way. Silica's is 9.9 eV against a measured 8.9 (Afanas'ev and Stesmans, 2000)."], "against_photoemission": "This very pair wasn't compared. In the check's Al₂O₃ on Ge, the insulator's conduction edge over the channel's valence edge is 0.58 eV above one group's measured value, and the barrier for holes is 0.48 eV above what follows from that group's gap of the insulator. This design may miss by another amount.", "this_stack": {"electron_barrier_ev": 3.209, "hole_barrier_ev": 3.065, "r2scan_gap_at_one_k_point_ev": 0.646}, "mean_of_all_stacks": {"electron_barrier_ev": 3.203, "hole_barrier_ev": 3.071, "percent_with_a_gap": 60.0}, "partly_crystallised": false, "strongest_bragg_peak_of_the_cations": 0.188, "mean_atom_of_the_channel_faces": {"bonds_to_insulator_anions": 2.188, "bonds_to_insulator_cations": 0.062, "bonds_along_the_face": 0.0, "share_with_under_four_bonds": 0.062}, "largest_force_left_ev_angstrom": 0.107, "quench_ps": 14.1, "structure_from_learned_potential": {"lattice_angstrom": [[11.361, 0.0, 0.0], [0.0, 11.361, 0.0], [0.0, 0.0, 32.786]], "sites_fractional": [["Ge", 0.0219, 0.0791, 0.4709], ["Ge", 0.2349, 0.2318, 0.4311], ["Ge", 0.0224, 0.5167, 0.4225], ["Ge", 0.24, 0.7851, 0.441], ["Ge", 0.4756, 0.9836, 0.4385], ["Ge", 0.7516, 0.243, 0.4215], ["Ge", 0.5007, 0.5217, 0.4292], ["Ge", 0.7395, 0.7188, 0.4331], ["Ge", 0.1218, 0.3609, 0.3854], ["Ge", 0.3754, 0.1193, 0.3896], ["Ge", 0.0975, 0.902, 0.3956], ["Ge", 0.3595, 0.6461, 0.3927], ["Ge", 0.6104, 0.3728, 0.3864], ["Ge", 0.8987, 0.1066, 0.3918], ["Ge", 0.6244, 0.872, 0.3953], ["Ge", 0.8722, 0.6238, 0.3849], ["Ge", 0.9934, 0.2428, 0.3443], ["Ge", 0.2444, 0.9948, 0.3483], ["Ge", 0.0036, 0.7565, 0.3476], ["Ge", 0.2509, 0.5008, 0.3482], ["Ge", 0.493, 0.245, 0.3452], ["Ge", 0.7517, 0.9988, 0.3497], ["Ge", 0.4994, 0.7529, 0.3484], ["Ge", 0.745, 0.4948, 0.3455], ["Ge", 0.125, 0.125, 0.3032], ["Ge", 0.375, 0.375, 0.3032], ["Ge", 0.125, 0.625, 0.3032], ["Ge", 0.375, 0.875, 0.3032], ["Ge", 0.625, 0.125, 0.3032], ["Ge", 0.875, 0.375, 0.3032], ["Ge", 0.625, 0.625, 0.3032], ["Ge", 0.875, 0.875, 0.3032], ["Ge", 0.0, 0.0, 0.2599], ["Ge", 0.25, 0.25, 0.2599], ["Ge", 0.0, 0.5, 0.2599], ["Ge", 0.25, 0.75, 0.2599], ["Ge", 0.5, 0.0, 0.2599], ["Ge", 0.75, 0.25, 0.2599], ["Ge", 0.5, 0.5, 0.2599], ["Ge", 0.75, 0.75, 0.2599], ["Ge", 0.125, 0.375, 0.2166], ["Ge", 0.375, 0.125, 0.2166], ["Ge", 0.125, 0.875, 0.2166], ["Ge", 0.375, 0.625, 0.2166], ["Ge", 0.625, 0.375, 0.2166], ["Ge", 0.875, 0.125, 0.2166], ["Ge", 0.625, 0.875, 0.2166], ["Ge", 0.875, 0.625, 0.2166], ["Ge", 0.0, 0.25, 0.1733], ["Ge", 0.25, 0.0, 0.1733], ["Ge", 0.0, 0.75, 0.1733], ["Ge", 0.25, 0.5, 0.1733], ["Ge", 0.5, 0.25, 0.1733], ["Ge", 0.75, 0.0, 0.1733], ["Ge", 0.5, 0.75, 0.1733], ["Ge", 0.75, 0.5, 0.1733], ["Ge", 0.125, 0.125, 0.1299], ["Ge", 0.375, 0.375, 0.1299], ["Ge", 0.125, 0.625, 0.1299], ["Ge", 0.375, 0.875, 0.1299], ["Ge", 0.625, 0.125, 0.1299], ["Ge", 0.875, 0.375, 0.1299], ["Ge", 0.625, 0.625, 0.1299], ["Ge", 0.875, 0.875, 0.1299], ["Ge", 0.0051, 0.9983, 0.0824], ["Ge", 0.2571, 0.2432, 0.0861], ["Ge", 0.0021, 0.4966, 0.0872], ["Ge", 0.2545, 0.753, 0.084], ["Ge", 0.496, 0.0019, 0.0892], ["Ge", 0.7519, 0.2522, 0.0855], ["Ge", 0.5057, 0.4964, 0.0832], ["Ge", 0.7546, 0.7505, 0.0865], ["Ge", 0.1171, 0.3575, 0.046], ["Ge", 0.3794, 0.1149, 0.042], ["Ge", 0.1438, 0.8834, 0.0363], ["Ge", 0.3835, 0.6278, 0.04], ["Ge", 0.6412, 0.3786, 0.0376], ["Ge", 0.8754, 0.1306, 0.0412], ["Ge", 0.6214, 0.8808, 0.0489], ["Ge", 0.8881, 0.6295, 0.044], ["Ge", 0.9774, 0.2686, 0.9943], ["Ge", 0.265, 0.0148, 0.9834], ["Ge", 0.0325, 0.7299, 0.9981], ["Ge", 0.228, 0.5048, 0.0094], ["Ge", 0.5285, 0.2256, 0.0003], ["Ge", 0.7351, 0.0085, 0.0041], ["Ge", 0.5392, 0.739, 0.0007], ["Ge", 0.7698, 0.5195, 0.9955], ["O", 0.7757, 0.8255, 0.6453], ["Y", 0.0196, 0.5152, 0.8309], ["O", 0.8159, 0.7526, 0.4768], ["O", 0.4437, 0.0438, 0.6542], ["Al", 0.9933, 0.0795, 0.6772], ["Al", 0.1612, 0.7533, 0.7901], ["O", 0.126, 0.6014, 0.9814], ["O", 0.3866, 0.4684, 0.774], ["Al", 0.2951, 0.6678, 0.8681], ["O", 0.6904, 0.1417, 0.456], ["O", 0.8315, 0.3519, 0.5256], ["O", 0.4178, 0.8046, 0.8842], ["O", 0.9999, 0.7793, 0.9486], ["O", 0.2796, 0.5123, 0.8847], ["Y", 0.1002, 0.0245, 0.8221], ["O", 0.4124, 0.4564, 0.5537], ["O", 0.6445, 0.4606, 0.7282], ["Y", 0.8848, 0.231, 0.7712], ["O", 0.3922, 0.9671, 0.9595], ["O", 0.5032, 0.2843, 0.6895], ["O", 0.1718, 0.6595, 0.8319], ["O", 0.1891, 0.1074, 0.4635], ["Al", 0.7261, 0.744, 0.6865], ["Al", 0.1735, 0.5509, 0.9254], ["Al", 0.2467, 0.3964, 0.7688], ["O", 0.0435, 0.7594, 0.7555], ["Al", 0.7044, 0.8076, 0.5981], ["O", 0.1296, 0.6205, 0.4401], ["Al", 0.9396, 0.8226, 0.8539], ["O", 0.346, 0.2489, 0.5392], ["O", 0.0145, 0.6936, 0.5262], ["Al", 0.1372, 0.7867, 0.5408], ["O", 0.0768, 0.8684, 0.8709], ["Y", 0.8989, 0.893, 0.7514], ["Y", 0.7285, 0.9918, 0.8441], ["O", 0.6592, 0.6418, 0.9919], ["Al", 0.3013, 0.5639, 0.5683], ["O", 0.0138, 0.9517, 0.7041], ["O", 0.7852, 0.604, 0.7015], ["O", 0.787, 0.9052, 0.9711], ["O", 0.5802, 0.5097, 0.6414], ["O", 0.2172, 0.7003, 0.5765], ["O", 0.6891, 0.221, 0.743], ["Al", 0.1387, 0.1449, 0.9224], ["Y", 0.308, 0.0419, 0.5166], ["Al", 0.2603, 0.7557, 0.6275], ["O", 0.3808, 0.039, 0.5765], ["O", 0.3519, 0.8994, 0.4595], ["O", 0.1716, 0.472, 0.7303], ["O", 0.8136, 0.827, 0.5615], ["O", 0.4043, 0.3033, 0.8408], ["O", 0.1659, 0.9822, 0.9377], ["O", 0.9099, 0.402, 0.9779], ["Al", 0.1878, 0.1631, 0.7317], ["O", 0.6122, 0.8338, 0.8186], ["O", 0.2534, 0.4386, 0.9598], ["Al", 0.912, 0.1822, 0.8906], ["O", 0.6526, 0.6657, 0.8749], ["O", 0.2673, 0.0381, 0.7182], ["O", 0.6323, 0.2442, 0.8876], ["Y", 0.6739, 0.4581, 0.4986], ["Al", 0.7517, 0.2771, 0.5613], ["O", 0.3671, 0.5856, 0.6166], ["O", 0.8039, 0.3735, 0.4489], ["O", 0.2029, 0.9002, 0.7896], ["O", 0.8864, 0.4325, 0.7728], ["O", 0.0017, 0.4846, 0.4777], ["O", 0.728, 0.8117, 0.7349], ["Al", 0.2325, 0.598, 0.7119], ["Al", 0.7683, 0.6159, 0.8431], ["O", 0.7253, 0.6243, 0.7904], ["O", 0.8252, 0.4792, 0.8586], ["Al", 0.9219, 0.352, 0.4847], ["O", 0.855, 0.2192, 0.8371], ["O", 0.0398, 0.4984, 0.9028], ["O", 0.8776, 0.1444, 0.7031], ["O", 0.0309, 0.3611, 0.6289], ["Al", 0.7005, 0.5398, 0.588], ["Al", 0.7738, 0.522, 0.7518], ["O", 0.7655, 0.586, 0.5388], ["O", 0.5759, 0.1217, 0.814], ["O", 0.21, 0.7463, 0.4939], ["Al", 0.532, 0.7436, 0.8538], ["O", 0.0552, 0.1296, 0.8771], ["Y", 0.7478, 0.7545, 0.9329], ["Al", 0.1125, 0.598, 0.495], ["Al", 0.706, 0.486, 0.6753], ["Y", 0.7822, 0.0467, 0.6063], ["O", 0.5325, 0.0331, 0.7322], ["O", 0.0043, 0.2341, 0.471], ["O", 0.6417, 0.1254, 0.9743], ["O", 0.4584, 0.2865, 0.9576], ["O", 0.8003, 0.0817, 0.9018], ["O", 0.189, 0.8944, 0.6337], ["O", 0.1126, 0.1816, 0.6822], ["Al", 0.1208, 0.8364, 0.9196], ["O", 0.2923, 0.2638, 0.7482], ["O", 0.9783, 0.0386, 0.6243], ["O", 0.6745, 0.133, 0.6543], ["Al", 0.2783, 0.3689, 0.8593], ["Al", 0.5054, 0.6612, 0.628], ["Y", 0.1786, 0.8632, 0.7115], ["O", 0.1778, 0.1426, 0.5984], ["O", 0.5679, 0.2854, 0.512], ["Al", 0.1196, 0.9976, 0.6025], ["Al", 0.6325, 0.0868, 0.7654], ["O", 0.621, 0.6769, 0.5919], ["O", 0.2842, 0.3427, 0.4623], ["O", 0.9319, 0.9325, 0.8158], ["Al", 0.4625, 0.9471, 0.611], ["O", 0.2122, 0.7064, 0.9145], ["O", 0.3785, 0.8456, 0.702], ["Al", 0.475, 0.9018, 0.9215], ["O", 0.5741, 0.7212, 0.6737], ["Al", 0.5274, 0.175, 0.6533], ["O", 0.7697, 0.0286, 0.7772], ["Al", 0.8518, 0.7151, 0.5276], ["Al", 0.9011, 0.451, 0.9223], ["Al", 0.745, 0.2129, 0.6929], ["O", 0.1938, 0.6936, 0.6723], ["O", 0.6452, 0.3996, 0.5687], ["O", 0.144, 0.9376, 0.5507], ["O", 0.64, 0.3521, 0.8189], ["O", 0.4184, 0.6533, 0.8323], ["Al", 0.5009, 0.3275, 0.5598], ["O", 0.8056, 0.5028, 0.6238], ["Y", 0.4085, 0.4248, 0.6592], ["Al", 0.5435, 0.2478, 0.8437], ["O", 0.4137, 0.7991, 0.6183], ["Al", 0.6182, 0.1419, 0.5028], ["O", 0.4849, 0.2423, 0.6052], ["O", 0.3855, 0.5829, 0.6977], ["O", 0.2711, 0.6856, 0.7567], ["Al", 0.3296, 0.1929, 0.5921], ["O", 0.2378, 0.2678, 0.9005], ["O", 0.2818, 0.3126, 0.6274], ["O", 0.0094, 0.1994, 0.9473], ["Al", 0.1382, 0.2597, 0.6358], ["O", 0.7086, 0.1315, 0.5471], ["O", 0.8468, 0.3168, 0.9053], ["O", 0.9139, 0.6781, 0.8377], ["O", 0.1763, 0.3938, 0.818], ["O", 0.4672, 0.4774, 0.4793], ["Al", 0.4101, 0.9956, 0.7059], ["O", 0.8091, 0.5627, 0.9434], ["O", 0.2356, 0.1697, 0.968], ["O", 0.8103, 0.8465, 0.8802], ["Al", 0.3385, 0.4013, 0.5072], ["Al", 0.4572, 0.7186, 0.7084], ["O", 0.5125, 0.6948, 0.7573], ["O", 0.555, 0.7957, 0.9504], ["Al", 0.6594, 0.1198, 0.9189], ["Y", 0.5277, 0.3385, 0.7583], ["O", 0.5792, 0.998, 0.8996], ["O", 0.4963, 0.0481, 0.4891], ["O", 0.8288, 0.2441, 0.6045], ["Al", 0.7546, 0.3331, 0.8582], ["O", 0.6353, 0.6018, 0.4478], ["Al", 0.3104, 0.2956, 0.9472], ["O", 0.7913, 0.3529, 0.6775], ["O", 0.6122, 0.9339, 0.597], ["Al", 0.3958, 0.6177, 0.7816], ["Al", 0.6456, 0.7528, 0.775], ["O", 0.2229, 0.5141, 0.5225], ["Al", 0.8822, 0.3679, 0.6325], ["O", 0.069, 0.1478, 0.7686]]}, "structure_after_r2scan": {"lattice_angstrom": [[11.361, 0.0, 0.0], [0.0, 11.361, 0.0], [0.0, 0.0, 32.786]], "sites_fractional": [["Ge", 0.0234, 0.083, 0.4753], ["Ge", 0.2332, 0.2332, 0.4324], ["Ge", 0.0201, 0.5176, 0.424], ["Ge", 0.2397, 0.7848, 0.4422], ["Ge", 0.4724, 0.9836, 0.4388], ["Ge", 0.7541, 0.2415, 0.4239], ["Ge", 0.5017, 0.5236, 0.4312], ["Ge", 0.7378, 0.72, 0.4347], ["Ge", 0.1182, 0.3601, 0.3873], ["Ge", 0.3741, 0.1222, 0.3912], ["Ge", 0.1035, 0.8961, 0.3927], ["Ge", 0.3593, 0.644, 0.3923], ["Ge", 0.6125, 0.3725, 0.3871], ["Ge", 0.8972, 0.1042, 0.3902], ["Ge", 0.6225, 0.8719, 0.3971], ["Ge", 0.8703, 0.625, 0.3866], ["Ge", 0.9929, 0.2425, 0.3443], ["Ge", 0.2464, 0.9976, 0.348], ["Ge", 0.0011, 0.7543, 0.3472], ["Ge", 0.2479, 0.4986, 0.3486], ["Ge", 0.494, 0.2448, 0.3457], ["Ge", 0.7491, 0.9975, 0.3494], ["Ge", 0.4992, 0.7537, 0.3487], ["Ge", 0.746, 0.4955, 0.3459], ["Ge", 0.125, 0.125, 0.3032], ["Ge", 0.375, 0.375, 0.3032], ["Ge", 0.125, 0.625, 0.3032], ["Ge", 0.375, 0.875, 0.3032], ["Ge", 0.625, 0.125, 0.3032], ["Ge", 0.875, 0.375, 0.3032], ["Ge", 0.625, 0.625, 0.3032], ["Ge", 0.875, 0.875, 0.3032], ["Ge", 0.0, 0.0, 0.2599], ["Ge", 0.25, 0.25, 0.2599], ["Ge", 0.0, 0.5, 0.2599], ["Ge", 0.25, 0.75, 0.2599], ["Ge", 0.5, 0.0, 0.2599], ["Ge", 0.75, 0.25, 0.2599], ["Ge", 0.5, 0.5, 0.2599], ["Ge", 0.75, 0.75, 0.2599], ["Ge", 0.125, 0.375, 0.2166], ["Ge", 0.375, 0.125, 0.2166], ["Ge", 0.125, 0.875, 0.2166], ["Ge", 0.375, 0.625, 0.2166], ["Ge", 0.625, 0.375, 0.2166], ["Ge", 0.875, 0.125, 0.2166], ["Ge", 0.625, 0.875, 0.2166], ["Ge", 0.875, 0.625, 0.2166], ["Ge", 0.0, 0.25, 0.1733], ["Ge", 0.25, 0.0, 0.1733], ["Ge", 0.0, 0.75, 0.1733], ["Ge", 0.25, 0.5, 0.1733], ["Ge", 0.5, 0.25, 0.1733], ["Ge", 0.75, 0.0, 0.1733], ["Ge", 0.5, 0.75, 0.1733], ["Ge", 0.75, 0.5, 0.1733], ["Ge", 0.125, 0.125, 0.1299], ["Ge", 0.375, 0.375, 0.1299], ["Ge", 0.125, 0.625, 0.1299], ["Ge", 0.375, 0.875, 0.1299], ["Ge", 0.625, 0.125, 0.1299], ["Ge", 0.875, 0.375, 0.1299], ["Ge", 0.625, 0.625, 0.1299], ["Ge", 0.875, 0.875, 0.1299], ["Ge", 0.004, 0.9981, 0.0833], ["Ge", 0.2558, 0.244, 0.0865], ["Ge", 0.0017, 0.4967, 0.0876], ["Ge", 0.2529, 0.7531, 0.0847], ["Ge", 0.4945, 0.0028, 0.09], ["Ge", 0.7505, 0.252, 0.0859], ["Ge", 0.5044, 0.4958, 0.0839], ["Ge", 0.7536, 0.751, 0.087], ["Ge", 0.1144, 0.3564, 0.0457], ["Ge", 0.3751, 0.1129, 0.0427], ["Ge", 0.1395, 0.8813, 0.037], ["Ge", 0.3788, 0.6253, 0.0409], ["Ge", 0.6367, 0.3762, 0.0379], ["Ge", 0.8729, 0.128, 0.0418], ["Ge", 0.6188, 0.8808, 0.0498], ["Ge", 0.8849, 0.628, 0.0447], ["Ge", 0.9716, 0.2677, 0.9951], ["Ge", 0.2592, 0.0111, 0.9856], ["Ge", 0.0298, 0.7257, 0.9997], ["Ge", 0.2252, 0.502, 0.0096], ["Ge", 0.5235, 0.2226, 0.0014], ["Ge", 0.7318, 0.0061, 0.0047], ["Ge", 0.5347, 0.7367, 0.0038], ["Ge", 0.7662, 0.5163, 0.9981], ["O", 0.7671, 0.8246, 0.6476], ["Y", 0.0005, 0.4991, 0.8305], ["O", 0.8139, 0.7505, 0.4787], ["O", 0.4376, 0.0422, 0.656], ["Al", 0.9866, 0.0766, 0.6783], ["Al", 0.1415, 0.74, 0.7878], ["O", 0.1216, 0.5973, 0.9826], ["O", 0.3743, 0.4644, 0.7774], ["Al", 0.2671, 0.6453, 0.8651], ["O", 0.6954, 0.1405, 0.4585], ["O", 0.8298, 0.3518, 0.5278], ["O", 0.4147, 0.8173, 0.8863], ["O", 0.9972, 0.7751, 0.9505], ["O", 0.2611, 0.4961, 0.8837], ["Y", 0.092, 0.0136, 0.8231], ["O", 0.4078, 0.4545, 0.5552], ["O", 0.6393, 0.4595, 0.7289], ["Y", 0.878, 0.2254, 0.7726], ["O", 0.3911, 0.9657, 0.9641], ["O", 0.4968, 0.2844, 0.6903], ["O", 0.1492, 0.6427, 0.8291], ["O", 0.1881, 0.1083, 0.4653], ["Al", 0.7166, 0.7428, 0.6883], ["Al", 0.16, 0.5389, 0.9258], ["Al", 0.2359, 0.3905, 0.7691], ["O", 0.0258, 0.7486, 0.7533], ["Al", 0.7009, 0.8076, 0.5994], ["O", 0.1286, 0.6208, 0.4411], ["Al", 0.9311, 0.8117, 0.8552], ["O", 0.3434, 0.247, 0.5404], ["O", 0.0111, 0.6937, 0.5277], ["Al", 0.1319, 0.7886, 0.5418], ["O", 0.0687, 0.8587, 0.8718], ["Y", 0.8895, 0.8896, 0.7518], ["Y", 0.7192, 0.9808, 0.8454], ["O", 0.6536, 0.6387, 0.9973], ["Al", 0.2991, 0.5658, 0.5685], ["O", 0.0076, 0.9501, 0.7057], ["O", 0.7791, 0.6041, 0.7032], ["O", 0.7812, 0.9018, 0.9718], ["O", 0.5798, 0.5096, 0.6409], ["O", 0.2152, 0.7018, 0.5766], ["O", 0.6812, 0.2189, 0.7442], ["Al", 0.13, 0.136, 0.9238], ["Y", 0.3089, 0.0435, 0.5175], ["Al", 0.2553, 0.7554, 0.6278], ["O", 0.3765, 0.0383, 0.578], ["O", 0.3495, 0.8987, 0.4601], ["O", 0.161, 0.4668, 0.731], ["O", 0.8113, 0.826, 0.5635], ["O", 0.3913, 0.2874, 0.8417], ["O", 0.1634, 0.9744, 0.939], ["O", 0.8988, 0.399, 0.9796], ["Al", 0.1797, 0.1567, 0.7331], ["O", 0.6005, 0.8284, 0.8199], ["O", 0.2459, 0.433, 0.9601], ["Al", 0.9056, 0.1806, 0.8912], ["O", 0.6361, 0.6626, 0.8762], ["O", 0.2602, 0.0318, 0.7204], ["O", 0.6208, 0.2415, 0.889], ["Y", 0.6731, 0.4582, 0.5003], ["Al", 0.7486, 0.2778, 0.5632], ["O", 0.3639, 0.5869, 0.6168], ["O", 0.8063, 0.3714, 0.4507], ["O", 0.1842, 0.8862, 0.7892], ["O", 0.8774, 0.4328, 0.7759], ["O", 0.999, 0.4878, 0.4794], ["O", 0.7152, 0.8096, 0.7369], ["Al", 0.2235, 0.5902, 0.7111], ["Al", 0.7532, 0.6115, 0.8452], ["O", 0.7133, 0.6197, 0.7922], ["O", 0.807, 0.4753, 0.8638], ["Al", 0.9219, 0.3547, 0.4873], ["O", 0.8547, 0.2291, 0.8385], ["O", 0.025, 0.4891, 0.9044], ["O", 0.8702, 0.1415, 0.7039], ["O", 0.0269, 0.36, 0.6315], ["Al", 0.6929, 0.538, 0.5904], ["Al", 0.7671, 0.5218, 0.7529], ["O", 0.7614, 0.5847, 0.5411], ["O", 0.5728, 0.1118, 0.8167], ["O", 0.205, 0.7499, 0.4946], ["Al", 0.5151, 0.7441, 0.8558], ["O", 0.0458, 0.12, 0.8787], ["Y", 0.735, 0.7496, 0.9342], ["Al", 0.1096, 0.6003, 0.4959], ["Al", 0.7032, 0.4859, 0.676], ["Y", 0.7766, 0.0473, 0.6077], ["O", 0.5233, 0.0316, 0.7351], ["O", 0.0066, 0.2365, 0.4756], ["O", 0.6389, 0.1251, 0.9757], ["O", 0.4483, 0.28, 0.9595], ["O", 0.7943, 0.0783, 0.9008], ["O", 0.1829, 0.893, 0.6345], ["O", 0.1067, 0.1771, 0.6835], ["Al", 0.1164, 0.8288, 0.9201], ["O", 0.2834, 0.2591, 0.7487], ["O", 0.9721, 0.0359, 0.6255], ["O", 0.6676, 0.1323, 0.6558], ["Al", 0.2638, 0.3529, 0.8588], ["Al", 0.5004, 0.6639, 0.6282], ["Y", 0.1706, 0.8578, 0.7116], ["O", 0.1726, 0.141, 0.6003], ["O", 0.5635, 0.2858, 0.5119], ["Al", 0.1136, 0.9962, 0.6035], ["Al", 0.6268, 0.0845, 0.7672], ["O", 0.6165, 0.6784, 0.5927], ["O", 0.2844, 0.3445, 0.4631], ["O", 0.9223, 0.9205, 0.8169], ["Al", 0.4582, 0.9472, 0.6124], ["O", 0.201, 0.693, 0.9127], ["O", 0.3727, 0.8413, 0.7038], ["Al", 0.4716, 0.9026, 0.9249], ["O", 0.5656, 0.7156, 0.6755], ["Al", 0.5206, 0.1736, 0.6546], ["O", 0.7661, 0.03, 0.7791], ["Al", 0.8484, 0.7134, 0.5297], ["Al", 0.8829, 0.4477, 0.9217], ["Al", 0.7386, 0.2123, 0.6941], ["O", 0.1901, 0.6895, 0.672], ["O", 0.6402, 0.3976, 0.5698], ["O", 0.1381, 0.9395, 0.5515], ["O", 0.6281, 0.3457, 0.8201], ["O", 0.3972, 0.6554, 0.8341], ["Al", 0.496, 0.324, 0.56], ["O", 0.8017, 0.5017, 0.6254], ["Y", 0.4076, 0.4234, 0.6571], ["Al", 0.5331, 0.239, 0.8444], ["O", 0.4088, 0.8003, 0.6194], ["Al", 0.616, 0.1426, 0.5038], ["O", 0.4796, 0.2417, 0.6064], ["O", 0.3781, 0.5739, 0.6986], ["O", 0.2584, 0.6786, 0.7562], ["Al", 0.3238, 0.1918, 0.5933], ["O", 0.2272, 0.2575, 0.9018], ["O", 0.2766, 0.3101, 0.629], ["O", 0.0015, 0.1954, 0.9485], ["Al", 0.1333, 0.2573, 0.6376], ["O", 0.7022, 0.1337, 0.549], ["O", 0.832, 0.3086, 0.9087], ["O", 0.9013, 0.6671, 0.84], ["O", 0.1621, 0.3803, 0.8179], ["O", 0.4652, 0.4828, 0.4812], ["Al", 0.4036, 0.9916, 0.7077], ["O", 0.7955, 0.559, 0.9456], ["O", 0.2252, 0.1648, 0.9701], ["O", 0.8029, 0.8377, 0.8821], ["Al", 0.3367, 0.4043, 0.5078], ["Al", 0.4472, 0.7117, 0.7094], ["O", 0.4995, 0.6889, 0.759], ["O", 0.5465, 0.7906, 0.9535], ["Al", 0.6565, 0.1189, 0.9197], ["Y", 0.5204, 0.3399, 0.7583], ["O", 0.5782, 0.9949, 0.9032], ["O", 0.4952, 0.0473, 0.4895], ["O", 0.8245, 0.2442, 0.6065], ["Al", 0.7414, 0.3284, 0.8602], ["O", 0.636, 0.6009, 0.4493], ["Al", 0.3006, 0.2882, 0.9479], ["O", 0.7872, 0.3521, 0.6794], ["O", 0.6081, 0.9341, 0.5988], ["Al", 0.3813, 0.6147, 0.7829], ["Al", 0.6328, 0.7473, 0.7764], ["O", 0.2218, 0.5171, 0.5229], ["Al", 0.8785, 0.3677, 0.6344], ["O", 0.0605, 0.1398, 0.77]]}, "definitions": "The barrier for holes is the channel's valence edge less the insulator's, and that for electrons is the insulator's conduction edge less the channel's. By our own rule, the glass's valence edge passes over one filled level for every 20 anions, which in oxides usually puts it 0.2 to 0.7 eV under the highest, and with nitrogen can put it further. Its conduction edge passes over up to as many empty levels that are spread over fewer than ten atoms.", "run_times": ["r²SCAN and HSE06 on the channel's crystal in our DFT code (8 atoms): 44 s on 16 vCPUs (Intel Xeon).", "melt, quench and vibrations of the glass with PET-MAD, 6 runs (115 atoms): 1,023 to 2,769 s each on 4 vCPUs (AMD EPYC, Intel Xeon).", "r²SCAN relaxation of the glass in our DFT code, 6 runs (115 atoms): 111 to 410 s each on 16 vCPUs (AMD EPYC, Intel Xeon).", "levels of the glass in our DFT code, once with HSE06 and twice with dielectric-dependent PBE0, 6 runs (115 atoms): 162 to 197 s each on 16 vCPUs (AMD EPYC).", "melt and quench of the insulator on the channel with PET-MAD, 10 runs (254 atoms): 640 to 1,597 s each on 16 vCPUs (AMD EPYC, Intel Xeon).", "r²SCAN relaxation of the stack in our DFT code, 10 runs (254 atoms): 214 to 675 s each on 16 vCPUs (AMD EPYC)."]}